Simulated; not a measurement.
{"formula": "NaOsF6", "space_group": "Fm-3m", "property": "altermagnetism and spin splitting", "method": {"name": "r²SCAN", "program": "dft", "known_error": "Its classing of a given order agreed with a second analysis for all 137 antiferromagnets in our tests, so it is as sure as the calculated order and structure."}, "notes": ["These values belong to the calculated collinear order, which may well not be the real one, and another order would have others.", "The values leave out spin–orbit coupling.", "The remaining notes are on the crystal's structure and ground state.", "With spin–orbit coupling a gap in r²SCAN is usually too narrow, so it needn't be nearer the real one than the gap without.", "The magnetic orders were compared without spin–orbit coupling, which is strong on Os, and can change which is lowest.", "r²SCAN can choose the wrong magnetic order, or give one to a crystal that really has none."], "caution": "The crystal's structure or ground state is in some doubt; see the notes after the results.", "values": {"is_altermagnet": false, "largest_spin_moment_within_a_sphere_μB": 1.41}, "structure": {"cell": {"a": 8.307}, "sites": [["Na", "4a", 0, 0, 0], ["Os", "4b", 0.5, 0.5, 0.5], ["F", "24e", 0.273, 0, 0]], "relaxed_in": "r²SCAN", "starting_structure": "a calculated one, made by putting other elements into a structure from the Materials Project or the Crystallography Open Database and relaxing it with the learned potential PET-OMat"}, "ground_state": {"method": "r²SCAN", "program": "dft", "energy_above_hull_meV_per_atom": 7, "magnetic_order": "antiferromagnetic"}, "notes_on_the_results": {"notes": ["In the calculated order, spins are opposed in 2/3 of the Os–Os pairs at 5.87 Å and in none at 8.31 Å. The real crystal's pattern can be another.", "It isn't an altermagnet, since a translation takes one spin's atoms to the other's, which makes the two spins' bands the same at every k-point. None of the orders that were searched is one.", "The remaining notes are on the crystal's structure and ground state.", "The crystal lies 7 meV per atom above another structure of this formula, one built by analogy with a form of LiOsF₆, in space group R-3.", "Without a U, the gap in r²SCAN of a compound with moments on an open d shell can be several times too narrow."]}}